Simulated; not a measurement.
{"material": "amorphous SiO₂/largely crystalline HfO₂ with an oxide layer of 50% Nb and 50% Sn", "family": "dipole layers between amorphous silica and largely crystalline hafnia", "design": {"dopant": "Sn", "codopant": "Nb", "share": 50}, "added_cations_1e14_per_cm2": {"Nb": 3.63, "Sn": 3.63}, "method": "Learned potentials made this structure. NEP89 quenched the two films, and PET-MAD relaxed them, and then, with every mass set to 25 u, melted the middle of the stack at 5000 K, held it at 3200 K for 4.5 ps, cooled it to 1400 K in 9 ps and then to 100 K, and relaxed it. r²SCAN at 500 eV (PAW, Γ point, dipole correction) then relaxed it for up to 12 steps, towards 0.12 eV/Å. Atoms tagged 0 stayed where the potentials put them, and those tagged 2 moved as one body. The undoped stacks' and crystalline oxides' values were calculated beforehand in the DFT code, with the same PAW files. A threshold shift is the vacuum step of a blank, which is the same stack with a layer of HfO₂, less this stack's.", "check_against_measurements": "This method missed its check: for six elements, differences between mean shifts were 0.32 V off, where 0.25 was allowed and predicting no change gives 0.44. That supports a large change's direction, and not its size. The other quantities are unchecked. No measured shift was compared for Nb. No measured shift was compared for Sn.", "limits": "There is no silicon channel, gate metal or fixed charge, and the layer was put at the interface by hand. The potentials have no explicit long-range electrostatics. PET-MAD's energies favour large dipoles more than r²SCAN's do, so it probably exaggerates differences between layers. The slab's free faces can set its gap. The melt's height is fixed by an assumed volume for each oxide, which the added thickness mostly repeats.", "note": "This is one small glass. Its step scatters from glass to glass by 0.6 to 1.2 V, depending on the layer, so only the mean of many is a prediction. A state's shares are as the DFT code divides it among the atoms, and another division would give other shares.", "zero_of_the_shifts": "The blank only adds HfO₂ to HfO₂, which should shift nothing, yet its vacuum step lies 0.26 ± 0.05 V from that of the stack with no layer, for an unknown cause. So the zero of these shifts is unsure by about that much, and those from the blank were mostly more negative than the measured ones. This layer's mean shift is negative from the blank and positive from the stack with no layer, so the calculation doesn't show which way it moves a threshold.", "threshold_shift_of_all_cells_V": {"mean": -0.095, "standard_error": 0.073, "cells": 119, "mean_from_the_stack_with_no_layer": 0.182}, "r2SCAN": {"vacuum_step_hafnia_less_silica_eV": -1.525, "slab_gap_eV": 3.36, "highest_filled_state_shares": {"O": 0.95, "Si": 0.0, "Hf": 0.05, "Nb": 0.0, "Sn": 0.0}, "lowest_empty_state_shares": {"O": 0.33, "Si": 0.01, "Hf": 0.02, "Nb": 0.61, "Sn": 0.03}, "threshold_shift_V": 0.758, "largest_force_left_eV_per_angstrom": 0.103, "dopants": {"Nb": {"effective_coordination_number": 4.72, "oxygen_bond_angstrom": 1.917, "share_of_its_oxygens_on_Si": 0.55, "share_of_its_oxygens_on_Hf": 0.25}, "Sn": {"effective_coordination_number": 5.45, "oxygen_bond_angstrom": 2.042, "share_of_its_oxygens_on_Si": 0.05, "share_of_its_oxygens_on_Hf": 0.68}}, "Si_O_Si_bridges": 41, "oxygens_on_one_Si": 14, "O_O_bonds": 0}, "structure_from_the_learned_potentials": {"cell_angstrom": [10.5, 10.5, 30.0], "elements": "O Si Si O O Si Si O O Si O O O O O O Si Si O O O O O Si O O O O O Si O O Si Si Si O O O O O Si O Si O O Si O Si O O O O O O Si Si Si O Si O Si O O O O O Si Si Si O O O O O Hf O O O O O Hf O Hf O Hf O O O O Hf O O O O O Hf O Hf Hf O Hf O O Hf Hf O O O O Hf O O Hf O O Hf Hf O Hf Hf O Hf Hf O O O Hf O O O O Hf O Hf O O Hf Hf O O O O O O O O Nb O O Nb O Nb O O Sn Nb O O O Sn O Sn O O Sn O O O O O", "tags": "10001001011011011111001100001111101001110010110010011001110010110010011122221221212122121122222112222121121211221221121211111121211221122211111111111111111111111111111111", "positions_angstrom": [[8.797, 1.822, 13.906], [0.858, 0.258, 6.862], [0.683, 7.931, 6.514], [0.767, 7.976, 8.145], [9.262, 4.305, 14.561], [5.648, 7.048, 6.769], [1.409, 3.101, 6.927], [3.262, 8.433, 16.822], [6.904, 7.275, 5.717], [1.841, 1.36, 12.133], [8.659, 0.078, 11.945], [8.52, 2.298, 8.39], [4.02, 1.265, 9.25], [4.757, 0.605, 11.689], [2.857, 6.079, 8.234], [2.077, 10.272, 11.97], [9.282, 5.5, 13.492], [4.313, 0.869, 13.227], [8.822, 7.827, 11.581], [2.242, 8.662, 9.995], [10.346, 3.455, 6.669], [1.143, 9.414, 5.98], [8.194, 5.397, 12.298], [9.545, 9.221, 11.859], [4.306, 6.373, 6.113], [8.108, 4.556, 7.168], [7.948, 8.412, 7.801], [8.141, 2.042, 5.917], [4.108, 10.034, 14.101], [7.686, 2.611, 9.782], [8.502, 5.098, 19.995], [2.201, 5.327, 10.833], [4.833, 7.023, 11.556], [8.178, 8.204, 6.181], [5.261, 0.634, 10.156], [1.36, 10.481, 8.385], [1.685, 6.778, 5.986], [2.203, 2.224, 10.843], [5.928, 9.706, 9.648], [0.199, 5.64, 12.776], [8.206, 0.493, 6.47], [6.148, 6.028, 7.917], [9.18, 1.574, 12.317], [6.993, 0.261, 7.565], [7.119, 3.059, 15.942], [2.63, 8.824, 11.546], [1.627, 2.932, 8.514], [8.802, 3.104, 6.993], [10.342, 9.448, 10.43], [5.395, 8.51, 7.498], [6.852, 3.969, 9.419], [8.645, 2.578, 11.133], [4.52, 6.332, 10.128], [9.749, 0.4, 6.984], [2.838, 5.842, 6.64], [2.938, 2.506, 9.457], [7.884, 6.566, 11.201], [4.068, 6.146, 12.68], [6.639, 9.308, 8.234], [1.596, 1.596, 6.294], [7.391, 4.16, 17.13], [2.412, 4.269, 6.354], [4.211, 8.52, 11.643], [6.537, 1.583, 10.116], [9.667, 7.594, 5.991], [8.064, 9.692, 5.476], [3.321, 5.399, 9.632], [0.899, 9.18, 9.236], [7.376, 5.182, 8.486], [8.133, 6.111, 9.643], [0.937, 5.053, 17.039], [3.823, 3.866, 9.421], [4.572, 6.641, 22.713], [4.242, 8.39, 24.524], [3.094, 10.141, 24.098], [7.051, 4.891, 24.478], [0.694, 4.8, 20.783], [9.495, 8.394, 24.521], [7.094, 10.144, 22.518], [0.906, 2.95, 18.786], [0.43, 1.391, 22.992], [3.731, 3.085, 18.779], [5.686, 4.89, 23.0], [5.9, 8.194, 20.821], [3.096, 3.14, 24.096], [1.799, 4.896, 24.474], [8.989, 3.889, 17.344], [7.1, 6.635, 22.516], [3.79, 10.113, 19.135], [10.069, 8.536, 18.953], [4.57, 3.141, 22.705], [4.568, 10.144, 22.714], [9.821, 6.644, 22.708], [1.797, 1.391, 24.464], [9.494, 4.896, 24.524], [2.183, 10.193, 20.478], [3.12, 8.357, 20.782], [8.35, 6.641, 24.101], [5.685, 1.393, 23.003], [9.492, 1.387, 24.52], [8.348, 3.142, 24.106], [4.032, 3.06, 15.896], [1.844, 3.145, 22.512], [2.188, 3.103, 20.412], [1.945, 6.98, 17.069], [7.1, 3.142, 22.52], [5.742, 7.819, 15.599], [9.82, 3.145, 22.716], [0.693, 1.359, 20.864], [4.406, 5.027, 18.703], [9.814, 10.141, 22.703], [7.053, 8.391, 24.47], [10.215, 4.64, 18.886], [1.844, 10.138, 22.511], [1.849, 6.64, 22.512], [7.184, 3.279, 20.351], [7.158, 6.586, 20.356], [4.239, 1.396, 24.524], [4.631, 8.331, 19.3], [3.096, 6.64, 24.099], [3.46, 5.357, 16.945], [4.723, 1.359, 19.001], [1.973, 6.643, 20.477], [0.294, 8.319, 17.057], [3.199, 4.93, 20.392], [10.157, 9.129, 13.427], [0.435, 4.895, 22.997], [7.247, 5.603, 16.511], [1.801, 8.393, 24.468], [0.74, 2.622, 15.596], [0.534, 8.385, 20.787], [8.348, 10.14, 24.1], [7.05, 1.395, 24.479], [6.999, 7.466, 16.996], [3.24, 6.852, 18.853], [4.241, 4.887, 24.519], [0.434, 8.395, 22.993], [5.682, 8.392, 23.0], [8.818, 10.202, 18.989], [5.929, 1.741, 20.632], [5.956, 4.934, 20.822], [8.923, 2.641, 19.72], [0.941, 10.223, 18.859], [6.096, 9.162, 17.959], [1.87, 7.727, 12.462], [4.302, 0.756, 16.85], [2.122, 5.844, 12.676], [0.294, 1.649, 12.423], [2.92, 1.75, 13.274], [9.427, 2.659, 15.498], [6.476, 1.521, 17.978], [5.501, 1.945, 15.807], [3.245, 1.43, 20.666], [8.458, 8.791, 16.308], [7.63, 0.004, 17.338], [10.087, 8.167, 15.104], [8.322, 7.535, 18.932], [5.823, 6.626, 18.689], [5.43, 1.828, 13.929], [10.153, 1.284, 19.019], [6.492, 0.173, 15.66], [4.693, 9.448, 15.9], [8.988, 6.822, 14.465], [2.304, 4.69, 14.126], [2.267, 3.981, 15.954], [6.423, 7.106, 11.576], [1.162, 7.212, 15.093], [9.26, 1.251, 16.924], [0.62, 6.615, 18.905], [6.38, 4.014, 18.416]]}, "structure_after_r2SCAN": {"cell_angstrom": [10.5, 10.5, 30.0], "elements": "O Si Si O O Si Si O O Si O O O O O O Si Si O O O O O Si O O O O O Si O O Si Si Si O O O O O Si O Si O O Si O Si O O O O O O Si Si Si O Si O Si O O O O O Si Si Si O O O O O Hf O O O O O Hf O Hf O Hf O O O O Hf O O O O O Hf O Hf Hf O Hf O O Hf Hf O O O O Hf O O Hf O O Hf Hf O Hf Hf O Hf Hf O O O Hf O O O O Hf O Hf O O Hf Hf O O O O O O O O Nb O O Nb O Nb O O Sn Nb O O O Sn O Sn O O Sn O O O O O", "tags": "10001001011011011111001100001111101001110010110010011001110010110010011122221221212122121122222112222121121211221221121211111121211221122211111111111111111111111111111111", "positions_angstrom": [[8.838, 1.799, 13.82], [0.858, 0.258, 6.862], [0.683, 7.931, 6.514], [0.767, 7.976, 8.145], [9.42, 4.32, 14.4], [5.648, 7.048, 6.769], [1.409, 3.101, 6.927], [3.533, 8.398, 16.763], [6.904, 7.275, 5.717], [1.853, 1.375, 12.055], [8.619, 0.084, 11.872], [8.52, 2.298, 8.39], [4.031, 1.276, 9.123], [4.665, 0.617, 11.55], [2.857, 6.079, 8.234], [2.087, 10.293, 11.883], [9.355, 5.545, 13.372], [4.292, 0.871, 13.091], [8.851, 7.836, 11.534], [2.254, 8.658, 9.951], [10.346, 3.455, 6.669], [1.143, 9.414, 5.98], [8.189, 5.424, 12.266], [9.532, 9.25, 11.78], [4.306, 6.373, 6.113], [8.108, 4.556, 7.168], [7.948, 8.412, 7.801], [8.141, 2.042, 5.917], [4.116, 10.024, 13.945], [7.674, 2.613, 9.764], [8.492, 5.168, 19.683], [2.254, 5.332, 10.791], [4.865, 7.05, 11.518], [8.178, 8.204, 6.181], [5.246, 0.645, 10.057], [1.36, 10.481, 8.385], [1.685, 6.778, 5.986], [2.289, 2.264, 10.812], [5.932, 9.704, 9.638], [0.226, 5.705, 12.596], [8.206, 0.493, 6.47], [6.148, 6.028, 7.917], [9.181, 1.566, 12.233], [6.993, 0.261, 7.565], [7.221, 3.095, 15.659], [2.667, 8.848, 11.485], [1.627, 2.932, 8.514], [8.802, 3.104, 6.993], [10.326, 9.495, 10.378], [5.395, 8.51, 7.498], [6.852, 3.969, 9.419], [8.626, 2.602, 11.106], [4.579, 6.316, 10.106], [9.749, 0.4, 6.984], [2.838, 5.842, 6.64], [2.973, 2.521, 9.399], [7.894, 6.588, 11.164], [4.099, 6.189, 12.652], [6.639, 9.308, 8.234], [1.596, 1.596, 6.294], [7.454, 4.205, 16.832], [2.412, 4.269, 6.354], [4.247, 8.544, 11.56], [6.526, 1.582, 10.078], [9.667, 7.594, 5.991], [8.064, 9.692, 5.476], [3.373, 5.397, 9.602], [0.899, 9.18, 9.236], [7.376, 5.182, 8.486], [8.146, 6.118, 9.618], [1.055, 5.071, 16.817], [3.869, 3.871, 9.351], [4.565, 6.731, 22.377], [4.234, 8.48, 24.188], [3.086, 10.231, 23.762], [7.043, 4.981, 24.141], [0.694, 4.885, 20.471], [9.488, 8.484, 24.185], [7.086, 10.234, 22.182], [0.915, 3.013, 18.493], [0.422, 1.481, 22.655], [3.733, 3.154, 18.463], [5.679, 4.98, 22.663], [5.877, 8.255, 20.46], [3.089, 3.23, 23.759], [1.791, 4.986, 24.138], [9.047, 3.928, 17.085], [7.092, 6.725, 22.18], [3.863, 10.201, 18.874], [10.126, 8.609, 18.623], [4.562, 3.231, 22.368], [4.56, 10.234, 22.377], [9.813, 6.734, 22.372], [1.79, 1.481, 24.128], [9.487, 4.986, 24.188], [2.223, 10.267, 20.158], [3.108, 8.418, 20.404], [8.342, 6.731, 23.765], [5.677, 1.483, 22.666], [9.485, 1.477, 24.183], [8.34, 3.232, 23.77], [4.174, 3.081, 15.684], [1.837, 3.235, 22.175], [2.211, 3.166, 20.104], [2.078, 6.958, 16.804], [7.092, 3.232, 22.183], [5.905, 7.883, 15.257], [9.813, 3.235, 22.379], [0.717, 1.432, 20.551], [4.481, 5.058, 18.483], [9.806, 10.231, 22.367], [7.046, 8.481, 24.133], [10.236, 4.712, 18.62], [1.837, 10.228, 22.174], [1.841, 6.73, 22.175], [7.216, 3.358, 20.042], [7.159, 6.69, 20.02], [4.231, 1.486, 24.187], [4.612, 8.375, 18.895], [3.089, 6.73, 23.763], [3.578, 5.382, 16.661], [4.757, 1.44, 18.696], [1.985, 6.694, 20.166], [0.52, 8.413, 16.775], [3.213, 4.964, 20.148], [10.237, 9.201, 13.295], [0.428, 4.985, 22.66], [7.352, 5.638, 16.196], [1.793, 8.483, 24.132], [0.868, 2.582, 15.45], [0.526, 8.453, 20.459], [8.34, 10.23, 23.764], [7.043, 1.485, 24.142], [7.117, 7.494, 16.679], [3.292, 6.802, 18.602], [4.233, 4.977, 24.182], [0.426, 8.485, 22.657], [5.675, 8.482, 22.663], [8.853, 10.26, 18.783], [5.94, 1.837, 20.33], [5.934, 5.023, 20.455], [8.962, 2.721, 19.46], [0.978, 10.306, 18.547], [6.163, 9.201, 17.627], [1.909, 7.767, 12.396], [4.402, 0.788, 16.591], [2.159, 5.882, 12.608], [0.294, 1.644, 12.283], [2.901, 1.741, 13.235], [9.556, 2.688, 15.33], [6.556, 1.57, 17.728], [5.634, 1.972, 15.542], [3.269, 1.51, 20.361], [8.636, 8.852, 16.153], [7.7, 0.043, 17.117], [10.252, 8.21, 14.923], [8.379, 7.6, 18.631], [5.883, 6.683, 18.325], [5.476, 1.815, 13.686], [10.173, 1.351, 18.752], [6.607, 0.208, 15.404], [4.836, 9.472, 15.689], [9.113, 6.858, 14.374], [2.312, 4.605, 13.947], [2.385, 3.938, 15.779], [6.452, 7.159, 11.545], [1.318, 7.19, 14.849], [9.333, 1.29, 16.74], [0.659, 6.688, 18.578], [6.424, 4.054, 18.095]]}, "run_times": ["melt and quench of 2 cells with the learned potential PET-MAD, 64 runs (170 atoms): 2,131 to 8,545 s each on 4 vCPUs (AMD EPYC, Intel Xeon).", "r²SCAN relaxation, 128 runs (170 atoms): 104 to 881 s each on 16 vCPUs (AMD EPYC, Intel Xeon).", "HSE06 single point, 3 runs (170 atoms): 659 to 1,040 s each on 16 vCPUs (AMD EPYC, Intel Xeon)."]}